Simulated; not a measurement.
{"material": "amorphous Zr₅₄Ta₄₆ oxide", "family": "optical oxide films and glasses", "design": {"base": "Ta", "second": "Zr", "second_percent": 54, "third": null, "third_percent": 0, "fourth": null, "fourth_percent": 0}, "nominal_atomic_percent": {"O": 69.04, "Ta": 14.24, "Zr": 16.72}, "method": "The learned potential PET-MAD-S 1.6 cooled 6 melts of about 98 atoms (starting temperature 4100 to 4400 K) at 90 to 98 K/ps, with its pressure corrected to DFT's, to 45% of their starting temperature, and then to 300 K in a few ps. r²SCAN+rVV10 then relaxed each glass's atoms and volume at 0 K. Springs kept the hot anions from pairing. So fast a quench leaves more disorder than a real glass has, and the composition may really crystallise or unmix. VASP then calculated the cells in r²SCAN+rVV10 at one k-point, without spin. A cell counts as relaxed if no force is over 0.15 eV/Å. A learned potential proposes how the ions follow a strain or a field, and directions in which it slides are pinned. That can leave one cell's modulus a fifth too high. The moduli are Voigt's averages, an upper bound. Neighbours are counted within 1.32 times the cation's usual distance to its three nearest anions, and their means are over the cations. The mean bond length averages each kind of bond's median. The formation energy is from the elements' crystals and molecules, whose runs had their own cutoff and k-meshes, with no correction. The electrons' responses are plain r²SCAN's. The spectrum is of independent electrons on a finer mesh, with the empty bands raised by HSE06's shift. Tauc's line is fitted where α is 30,000 to 200,000 per cm, and no gap is given where it ends well below the cells' lowest transitions. The index is at 633 nm, from ε∞ in a finite field, with that spectrum's dispersion.", "check_against_measurements": {"summary": "Against measurements on dense films and bulk glasses of oxides and oxynitrides, this method's mean error, and its root-mean-square error in a change, were: density 1% low and 5% (45 cases); Young's modulus 18% low and 21% (29 cases); index 1% high and 3% (34 cases); dielectric constant κ 3% low and 37% (76 cases); Tauc gap 13% low and 23% (31 cases, and 1 with no value). Over amorphous materials of all sorts, they were 1% high and 2% for 50 bond lengths, and 1% high and 13% for 53 coordination numbers. No formation energy or thermal conductivity was compared.", "properties": {"density": {"bar": "met", "least_change_taken_as_resolved": "12%"}, "Young's modulus": {"bar": "missed, with an error in a change of 21% (23% among films), against a bar of 11% and 64% for predicting no change", "least_change_taken_as_resolved": "26%"}, "refractive index": {"bar": "missed, with an error in a change of 4.1% among films, against a bar of 3.5% and 19% for predicting no change", "least_change_taken_as_resolved": "7%"}, "dielectric constant κ": {"bar": "missed, with an error in a change of 37% (45% among films), against a bar of 15% and 90% for predicting no change", "least_change_taken_as_resolved": "57%"}, "Tauc gap": {"bar": "missed, with an error in a change of 23%, against a bar of 9% and 39% for predicting no change", "least_change_taken_as_resolved": "26%"}, "mean bond length": {"bar": "missed, with an error in a change of 2.7% among films, against a bar of 2% and 22% for predicting no change", "least_change_taken_as_resolved": "4%"}, "mean coordination number": {"bar": "missed, with an error in a change of 13% (15% among films), against a bar of 10% and 69% for predicting no change", "least_change_taken_as_resolved": "17%"}}}, "known_limit": "In the comparison with measurements, five of nine films with much La or Zr had a calculated κ of 1.6 to 1.8 times the measured one, though two of LaLuO₃ had a third too little. So a rise in κ that comes from adding either may not be real.", "density_g_per_cm3": {"mean": 6.682, "standard_error": 0.086, "cells": 6}, "youngs_modulus_gpa": {"mean": 120.28, "standard_error": 8.624, "cells": 5}, "refractive_index": {"mean": 2.175, "standard_error": 0.004, "cells": 4}, "static_dielectric_constant": {"mean": 22.468, "standard_error": 0.767, "cells": 4}, "tauc_gap_ev": {"mean": 4.819, "standard_error": 0.034, "cells": 4}, "mean_coordination": {"mean": 6.219, "standard_error": 0.083, "cells": 6}, "mean_bond_length_angstrom": {"mean": 2.069, "standard_error": 0.007, "cells": 6}, "formation_energy_ev_per_atom": {"mean": -3.347, "standard_error": 0.007, "cells": 6}, "reuss_lower_bound_on_youngs_modulus_gpa": 110.865, "neighbours": {"O": {"Ta": {"number": 1.208, "median_distance_angstrom": 1.983}, "Zr": {"number": 1.581, "median_distance_angstrom": 2.135}}, "Ta": {"O": {"number": 5.869, "median_distance_angstrom": 1.983}}, "Zr": {"O": {"number": 6.515, "median_distance_angstrom": 2.135}}}, "spectrum": {"note": "Near and below the gap it includes the defect states that so fast a quench leaves.", "photon_energy_ev": [3.8, 4.3, 4.8, 5.3, 5.8, 6.3, 6.8, 7.3, 7.8], "epsilon_2": [0.0, 0.0, 0.036, 0.556, 2.074, 4.129, 5.545, 5.975, 5.788]}, "notes_on_the_results": {"remarks": ["Cell 5 gave no elastic constants. They came out unstable, which this method's noise can cause.", "HSE06's highest filled and lowest empty levels at Γ, which may be a defect's, lie 4.67, 4.84, 4.70, 4.78 eV apart in the cells. It puts the six levels on each side of the gap 1.09 eV further apart, on average, than r²SCAN does.", "Tauc's line is fitted to the cells' mean r²SCAN spectrum of independent electrons, raised by that much, where α is 30,000 to 200,000 cm⁻¹. α first reaches 10,000 cm⁻¹ at 5.00 eV and 100,000 cm⁻¹ at 5.50 eV.", "The cells' own indices are 2.164, 2.178, 2.172, 2.184, and those cells' mean density is 6.806 g/cm³."]}, "run_times": ["melt and quench on the learned potential PET-MAD-S 1.6 (with VASP's single points, to correct its pressure), 6 runs (97 to 100 atoms): 4,571 to 6,487 s each on 4 vCPUs (AMD EPYC, Intel Xeon).", "r²SCAN+rVV10 relaxation in VASP, 6 runs (97 to 100 atoms): 451 to 1,132 s each on 16 vCPUs (AMD EPYC, Intel Xeon).", "r²SCAN response to a field in VASP, 4 runs (97 to 100 atoms): 1,286 to 4,503 s each on 16 vCPUs (AMD EPYC, Intel Xeon).", "r²SCAN+rVV10 force constants in VASP, 4 runs (97 to 100 atoms): 523 to 676 s each on 16 vCPUs (AMD EPYC, Intel Xeon).", "r²SCAN+rVV10 elastic constants in VASP, 5 runs (97 to 100 atoms): 746 to 2,002 s each on 16 vCPUs (AMD EPYC, Intel Xeon).", "HSE06 levels in VASP, 4 runs (97 to 100 atoms): 162 to 438 s each on 16 vCPUs (AMD EPYC, Intel Xeon).", "r²SCAN optical spectrum in VASP, 4 runs (97 to 100 atoms): 842 to 1,403 s each on 16 vCPUs (AMD EPYC, Intel Xeon).", "r²SCAN response to a field in VASP (again, by damped steps, as the Born charges had missed their sum rule) (100 atoms): 2,277 s on 16 vCPUs (Intel Xeon).", "r²SCAN+rVV10 elastic constants in VASP, with no result: 1,248 s on 16 vCPUs (AMD EPYC)."]}